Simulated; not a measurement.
{"formula": "Cu3Cr(PO4)4", "space_group": "Pm", "property": "band gap", "method": {"name": "HSE06, without phonons or spin–orbit coupling", "program": "dft", "known_error": "In our tests on 44 magnetic insulators of 3d metals, HSE06 missed the measured gap, mostly an edge of absorption, by 0.7 eV on average, and was usually too wide."}, "notes": ["The least direct gap is taken within one spin.", "HSE06's band edges were sought on its k-mesh, at points where the ground state's bands lie at or near their edges, and where its own levels pointed to a narrower gap. So a place that symmetry doesn't fix is usually taken from those bands, and is only rough.", "HSE06 can hold up moments and open a false gap in a compound that is really a metal, as many with one d electron or a mixed valence are.", "Coordinates of k are in the reciprocal axes of the conventional cell.", "The remaining notes are on the crystal's structure and ground state.", "r²SCAN can choose the wrong magnetic order, or give one to a crystal that really has none."], "caution": "The crystal's structure or ground state is in some doubt; see the notes after the results.", "structure": {"cell": {"a": 4.911, "b": 5.9, "c": 9.861, "beta": 92.62}, "sites": [["Cu", "1a", 0, 0, 0], ["Cu", "1a", 0.2608, 0, 0.4917], ["Cu", "1b", 0.5086, 0.5, 0.8848], ["Cr", "1b", 0.852, 0.5, 0.4051], ["P", "1a", 0.4398, 0, 0.8038], ["P", "1a", 0.8268, 0, 0.2891], ["P", "1b", 0.3101, 0.5, 0.5838], ["P", "1b", 0.9683, 0.5, 0.0862], ["O", "1a", 0.1344, 0, 0.3129], ["O", "1a", 0.1339, 0, 0.8295], ["O", "1a", 0.4707, 0, 0.6509], ["O", "1a", 0.7575, 0, 0.1369], ["O", "1b", 0.0316, 0.5, 0.24], ["O", "1b", 0.2692, 0.5, 0.7357], ["O", "1b", 0.6079, 0.5, 0.5548], ["O", "1b", 0.6574, 0.5, 0.0601], ["O", "2c", 0.107, 0.2981, 0.0188], ["O", "2c", 0.1347, 0.309, 0.5105], ["O", "2c", 0.5952, 0.2, 0.8717], ["O", "2c", 0.6976, 0.2129, 0.358]], "relaxed_in": "r²SCAN", "starting_structure": "a calculated one from the Alexandria database"}, "values": {"band_gap_eV": 1.26, "gap_type": "indirect", "valence_top_at": "zone-boundary point k = (0, 0.5, 0.5)", "conduction_bottom_at": "zone-boundary point k = (0.5, 0, 0)", "least_direct_gap_eV": 1.52, "least_direct_gap_at": "near k = (0.22, 0, −0.07)"}, "ground_state": {"method": "r²SCAN", "program": "dft", "energy_above_hull_meV_per_atom": 92, "band_gap_eV": 0.08, "magnetic_order": "ferromagnetic", "kind_of_order_is_decided_in_this_method": false}, "notes_on_the_results": {"notes": ["Both edges belong to the majority spin.", "The remaining notes are on the crystal's structure and ground state.", "The magnetic order is undecided, since the lowest states are too close to rank with confidence."]}, "run_times": {"this_property": ["HSE06 single point with band energies (24 atoms, 30 k-points, bands at 8 k-points, spin-polarised): 2.4 min on 16 vCPUs (AMD EPYC)."]}}